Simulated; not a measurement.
{"formula": "InN", "space_group": "P6_3mc", "property": "a dopant's or impurity's charge states, levels and formation energy", "of": {"defect": "Er on In's site"}, "series": ["Guests on In's site in InN (P6_3mc)", "Er on In's site in different crystals"], "results": {"r²SCAN": {"method": {"name": "r²SCAN supercell at one k-point, searched from several starting structures in PBEsol, corrected for its size, and set against HSE06's band edges, with the 4f electrons of Er held in the core, as many as Er³⁺ has", "program": "VASP 6.6.1 for the supercells and the alignment of the band edges, and our DFT code for the host's permittivities, gap in HSE06 and competing phases, with our own scripts for the search, the relaxations and the size correction", "known_error": "As it's run here, against 16 measured levels of s and p elements on a site (12 in Si or Ge), this method was 0.09 eV off on average, or 7% of the gap (34% at worst), where guessing mid-gap is 31% off. That passed our mark. It gave no value for 2 more. For impurities of all sorts it missed our pass mark in Ge, since it lacked over a fifth of the levels and it often mistook the change from one guest to another: 29 levels were 24% of the gap off on average, and mostly too high. The tests of the method as it's run here weren't blind: the calculation, and our rules for which values count, were refined after results on those cases had been seen, though nothing was fitted to them. Any level at which the 4f shell of Er gains or loses an electron is missing, and so is any charge that needs one. Formation energies were checked only for 8 interstitial 3d metals in Si, and were 0.43 eV (16%) from measured ones on average, and mostly too low.", "formation_energies": "They are VASP's, all raised by 0.24 eV, which is our DFT code's difference from it on single points at a charge of 0, each with its own elements. That is because VASP's PAW files here are lighter."}, "values": {"host_band_gap_in_HSE06_eV": 0.68, "stable_charges": [0], "transition_levels": [], "formation_energy_with_fermi_level_at_valence_band_top_eV": {"0": -3.17}, "formation_energy_with_fermi_level_in_mid_gap_eV": -3.17, "growth_for_these_energies": {"chemical_potentials_from_elements_at_0_K_eV": {"Er": 0.0, "In": 0.0}}}, "bader_charges": {"method": "Bader's partition of r²SCAN's density in our DFT code, on VASP's structures and spins, in units of e. They are usually much smaller than formal charges.", "by_the_cell's_charge": {"0": {"guest": 1.94, "atom_that_it_replaces": 1.55, "nearest_neighbours": [{"element": "N", "count": 4, "mean_charge": -1.63, "in_the_perfect_crystal": -1.55}]}}}, "second_code": {"method": "Our DFT code repeated the stable states in r²SCAN as single points on VASP's structures and spins, with its own PAW files and its own energies of the elements. It then searched each for a lower electronic state, with the spin free and the atoms held. The structures, the band edges, any change in a larger supercell and any hydrogen-like estimate are taken from the first calculation, so those aren't checked.", "formation_energy_from_the_elements_in_mid_gap": {"VASP_eV": -3.41, "dft_eV": -3.17, "difference_as_percent": 7.1}, "search_by_charge": {"0": "It found no state more than 0.05 eV lower."}}}, "HSE06": {"method": {"name": "HSE06 supercell at one k-point, with the atoms relaxed from where r²SCAN left them after a search in PBEsol, and corrected for its size, with the 4f electrons of Er held in the core, as many as Er³⁺ has", "program": "Our DFT code, after the semilocal runs in VASP 6.6.1, with our own scripts for the search, the relaxations and the size correction", "known_error": "As it's run here, against 18 measured levels of s and p elements on a site (13 in Si or Ge), this method was 0.08 eV off on average, or 9% of the gap (36% at worst), and mostly too high, where guessing mid-gap is 32% off. That passed our mark. For impurities of all sorts it missed our pass mark in Ge, since it lacked over a fifth of the levels and it often mistook the change from one guest to another: 30 levels were 24% of the gap off on average, and mostly too high. The tests of the method as it's run here weren't blind: the calculation, and our rules for which values count, were refined after results on those cases had been seen, though nothing was fitted to them. Any level at which the 4f shell of Er gains or loses an electron is missing, and so is any charge that needs one."}, "values": {"host_band_gap_eV": 0.68, "stable_charges": [0], "transition_levels": []}}, "DD-RSH-CAM": {"method": {"name": "DD-RSH-CAM supercell at one k-point, with the atoms relaxed from where r²SCAN left them after a search in PBEsol, and corrected for its size, with the 4f electrons of Er held in the core, as many as Er³⁺ has", "program": "Our DFT code, after the semilocal runs in VASP 6.6.1, with our own scripts for the search, the relaxations and the size correction", "known_error": "As it's run here, against 16 measured levels of s and p elements on a site (13 in Si or Ge), this method was 0.10 eV off on average, or 10% of the gap (42% at worst), and mostly too high, where guessing mid-gap is 31% off. That passed our mark. It gave no value for 2 more. For impurities of all sorts it missed our pass mark in Ge, since it lacked over a fifth of the levels and it often mistook the change from one guest to another: 30 levels were 23% of the gap off on average, and mostly too high. The tests of the method as it's run here weren't blind: the calculation, and our rules for which values count, were refined after results on those cases had been seen, though nothing was fitted to them. Any level at which the 4f shell of Er gains or loses an electron is missing, and so is any charge that needs one."}, "values": {"host_band_gap_eV": 0.68, "stable_charges": [0], "transition_levels": []}}}, "agreement": "The functionals r²SCAN, HSE06 and DD-RSH-CAM agree that this defect stays neutral, with no donor or acceptor level. These results aren't independent: the hybrids start from r²SCAN's structures and spins, or from each other's, and try no other charge, and r²SCAN takes HSE06's band edges.", "formation_energy_from_the_elements_in_mid_gap": {"about": "The guest comes from its element at 0 K, and any atom that it replaces returns to its own, so no compound limits their chemical potentials. The Fermi level is in the middle of HSE06's gap, and each method has its own lowest charge there. The elements have r²SCAN's structures and magnetic orders in each method, but for weak moments and moves worth under 0.05 eV, and any change that r²SCAN found in a larger supercell is added in each. Unless it's noted otherwise, the r²SCAN and rev-vdW-DF2 values are VASP's, shifted by our DFT code's difference from it on single points in r²SCAN. The HSE06 value comes from the same code and supercells as its levels, with no dispersion forces. The rev-vdW-DF2 value comes from single points in VASP on r²SCAN's structures and spins, at each charge within 0.5 eV of the lowest in r²SCAN. HSE06's and rev-vdW-DF2's formation energies haven't been checked against measurements. The shift of VASP's values is 0.24 eV upwards. The 4f electrons of Er are held in the core, in the metal too, which may move all these values alike by some tenths of an eV.", "r²SCAN": {"program": "VASP, shifted towards our DFT code", "charge": 0, "energy_eV": -3.17}, "HSE06": {"program": "our DFT code", "charge": 0, "energy_eV": -3.23, "by_charge_with_fermi_level_at_valence_band_top_eV": {"0": -3.23}}, "rev-vdW-DF2": {"program": "VASP, shifted towards our DFT code", "charge": 0, "energy_eV": -3.05}, "agreement": {"on_the_sign": "they agree", "spread_eV": 0.18, "spread_as_percent_of_the_mean_size": 6}}, "explaining_quantities": {"about": "These are for the first supercell, and the charges that came out stable, except those whose energy is only an estimate. Each functional relaxes from the last one's structure, and stops once it's predicted to gain under 8 meV more (16 in r²SCAN, after its first step), so distances may be a few hundredths of an Å off its own minimum, or still the last one's. One k-point can split bonds that should be equal, by as much as 6% for a soft centre in a narrow gap, and so a splitting of that size doesn't show a real distortion. A guest's move off its site may be false too. Orbitals are Kohn–Sham ones at the supercell's one k-point, which misses the band edges, and count from that functional's own valence-band top with no correction for the cell's charge, so they aren't transition levels. The nearest atoms needn't all be bonded.", "host_band_edges_on_r²SCAN's_structure_with_the_mean_potentials_aligned": {"r²SCAN": {"valence_band_top_eV": 0.0, "conduction_band_bottom_eV": 0.08}, "HSE06": {"valence_band_top_eV": -0.49, "conduction_band_bottom_eV": 0.19}}, "host_static_permittivity_in_HSE06_principal_values": [12.0, 12.0, 13.5], "r²SCAN": {"moments_and_shares": "within VASP's atomic spheres", "nearest_atoms_of_the_replaced_atom_Å": {"N": [2.16, 2.16, 2.16, 2.17]}, "by_charge": {"0": {"nearest_atoms_Å": {"N": [2.21, 2.21, 2.21, 2.22]}, "guest_off_its_site_Å": 0.02, "largest_move_of_a_host_atom_Å": 0.06, "the_cell's_moment_μB": 0, "highest_filled_orbital": {"eV": -0.15, "percent_on_the_guest": 1}, "lowest_empty_orbital": {"eV": 1.39, "percent_on_the_guest": 1}}}}, "HSE06": {"moments_and_shares": "Hirshfeld's and Voronoi's, in our DFT code", "nearest_atoms_of_the_replaced_atom_Å": {"N": [2.16, 2.16, 2.16, 2.17]}, "by_charge": {"0": {"nearest_atoms_Å": {"N": [2.22, 2.23, 2.23, 2.24]}, "guest_off_its_site_Å": 0.02, "largest_move_of_a_host_atom_Å": 0.08, "the_cell's_moment_μB": 0, "highest_filled_orbital": {"eV": -0.2, "percent_on_the_guest": 0}, "lowest_empty_orbital": {"eV": 2.0, "percent_on_the_guest": 1}}}}, "DD-RSH-CAM": {"moments_and_shares": "Hirshfeld's and Voronoi's, in our DFT code", "nearest_atoms_of_the_replaced_atom_Å": {"N": [2.16, 2.16, 2.16, 2.17]}, "by_charge": {"0": {"nearest_atoms_Å": {"N": [2.22, 2.23, 2.23, 2.24]}, "guest_off_its_site_Å": 0.02, "largest_move_of_a_host_atom_Å": 0.08, "the_cell's_moment_μB": 0, "highest_filled_orbital": {"eV": -0.22, "percent_on_the_guest": 0}, "lowest_empty_orbital": {"eV": 2.17, "percent_on_the_guest": 1}}}}}, "structure": {"host": {"relaxed_in": "r²SCAN", "relaxed_by": "our DFT code", "cell": {"a": 3.547, "c": 5.722}, "sites": [["In", "2b", "1/3", "2/3", 0], ["N", "2b", "1/3", "2/3", 0.3794]], "starting_structure": "a measured one from the Crystallography Open Database"}, "defect_in_r²SCAN": {"supercell_vectors_Å": [[10.642, 0.0, 0.0], [5.321, 9.217, 0.0], [0.0, 0.0, 11.444]], "the_16_nearest_atoms_from_the_guest_by_charge_Å": {"0": [["N", -1.82, -1.05, -0.69], ["N", 1.83, -1.04, -0.68], ["N", 0.01, 2.1, -0.68], ["N", 0.0, 0.0, 2.22], ["N", 0.0, 0.0, -3.5], ["In", 0.0, 2.07, -2.85], ["In", 1.79, -1.04, -2.85], ["In", -1.79, -1.04, -2.85], ["In", 1.78, -1.02, 2.9], ["In", 0.0, 2.05, 2.9], ["In", -1.77, -1.02, 2.9], ["In", -3.55, 0.0, 0.02], ["In", -1.78, -3.08, 0.02], ["In", -1.77, 3.09, 0.02], ["In", 1.8, -3.08, 0.02], ["In", 1.78, 3.09, 0.02]]}}}, "notes": {"on all the methods": ["Charges from +2 to −2 were calculated, in a supercell of 72 atoms whose images lie 10.6 Å apart. There, at one mean-value k-point, away from Γ, VASP relaxed 25 defect structures with PBEsol, and then, with r²SCAN, the best at each charge that the defect held. A relaxation stops, often at its first step in the second functional, once it is predicted to gain under 4 meV more in the first or 8 meV in the second (16 after its first step), and that gain is counted. One that runs out of steps may have up to 50 meV left. The size correction (after Kumagai and Oba) uses a static permittivity of 12.0 to 13.5 by axis, from our DFT code's perturbation theory with HSE06. That permittivity may not be converged. Of the structures in PBEsol, 4 began from random distortions, at a charge of 0. Where PBEsol left other forms near the best there, the lowest few were relaxed in r²SCAN too. Last, one in PBEsol began from the best structure of a nearby charge. That stage found no clearly lower state that is counted.", "With r²SCAN, VASP also ran the states that are stable or nearly so in a larger supercell, of 140 atoms whose images lie 13.6 Å apart, but not every run there finished and came to rest. So they all keep the first cell's energies.", "The 4f electrons of Er are held in the core, so any band edge, level or trapping that they would bring is left out.", "An electron that might trap itself beside it wasn't sought.", "Only the nearest neighbours are listed, so longer bonds may be left out.", "Every value leaves out spin–orbit coupling.", "The host was relaxed with its symmetry kept. On a coarser k-mesh that both codes took, VASP's gap with the supercell's PAW files differs from our DFT code's in HSE06 by −0.010 eV (−1.4%), and in DD-RSH-CAM by +0.002 eV (+0.3%).", "DD-RSH-CAM's share of exact exchange comes from the electronic permittivity in HSE06, since r²SCAN nearly closes the gap, and wasn't made self-consistent. Fitted to the screening in the random-phase approximation on r²SCAN's bands, its inverse range is 1.35 Å⁻¹.", "The search can still miss a lower structure. In 91 settled defects of a random sample, twelve further random starting structures at each charge that they held lowered the least energy at some Fermi level by over 0.1 eV in 11, in r²SCAN's first supercell. The median of those falls was 0.4 eV (17% of the gap), and the largest 1.9 eV. Counting unstable charges too, 27 of 424 states fell by over 0.1 eV. This record's values include no such further random structures.", "These energies are the first supercell's alone, at one k-point. ", "To scale any error here, 0.1 eV is 15% of this crystal's gap in HSE06. The tests and other runs of ours that the methods' notes cite mostly used earlier builds of the programs."], "on r²SCAN": ["Aligned by the mean electrostatic potential, HSE06's valence-band top lies 0.49 eV below r²SCAN's, and its conduction-band bottom 0.11 eV above r²SCAN's, whose gap is 0.08 eV with the supercell's settings. Unless it is said below, a deep level stays put while those edges move, so its depth changes by that edge's shift.", "The defect is neutral at every Fermi level, with no level in the gap.", "At a charge of 0, it has 4 N at 2.21 Å, where In had 4 N at 2.16 Å.", "With the Fermi level at the valence-band top, the formation energy is −0.74 eV at a charge of +2. By these runs that charge is never stable, and in a larger cell the defect may not keep it.", "The formation energies count from the elements at 0 K, and not from a real growth, since a compound that limits that is held out so that predictions can be checked on it. So they don't tell how readily the defect forms, and may be below zero."], "on HSE06": ["Our DFT code then relaxed the perfect cell and three of the defect's structures in HSE06, on the same lattice. The perfect cell's atoms hardly moved. The valence-band top and the gap of 0.68 eV are HSE06's by our DFT code for the crystal's own cell, whose atoms were relaxed likewise, but on a k-mesh and with its symmetry kept. That hardly changed the gap.", "At each structure's end our DFT code searched for a lower electronic state, with the net spin free. The atoms were held in that search, so it can miss a state that is lower only once they have moved. For the states that count it found none more than 0.03 eV lower.", "The defect is neutral at every Fermi level, with no level found in the gap. No positive state was found to be stable in the gap. No negative state was found to be stable in the gap.", "Counting from the valence-band top, the study from r²SCAN's energies, in the same gap, has no level in the gap.", "At a charge of 0, it has 4 N at 2.23 Å, where In had 4 N at 2.16 Å.", "The defect's own relaxation in HSE06 gained 0.05 eV at +2, 0.05 eV at +1 and 0.01 eV at 0."], "on DD-RSH-CAM": ["Our DFT code then relaxed the perfect cell and three of the defect's structures in DD-RSH-CAM, on the same lattice. The perfect cell's atoms hardly moved. The valence-band top and the gap of 0.68 eV are DD-RSH-CAM's by our DFT code for the crystal's own cell, whose atoms were relaxed likewise, but on a k-mesh and with its symmetry kept. That hardly changed the gap. DD-RSH-CAM's share of exact exchange falls from 100% at short range to 14% at long range, which is the inverse of the crystal's electronic permittivity, and is half way between at 0.4 Å.", "At each structure's end our DFT code searched for a lower electronic state, with the net spin free. The atoms were held in that search, so it can miss a state that is lower only once they have moved. For the states that count it found none more than 0.03 eV lower.", "The defect is neutral at every Fermi level, with no level found in the gap. No positive state was found to be stable in the gap. No negative state was found to be stable in the gap.", "Counting from the valence-band top, the study from r²SCAN's energies, in HSE06's gap of 0.7 eV, has no level in the gap.", "At a charge of 0, it has 4 N at 2.23 Å, where In had 4 N at 2.16 Å.", "The defect's own relaxation in DD-RSH-CAM gained 0.06 eV at +2, 0.08 eV at +1 and 0.01 eV at 0."]}, "run_times": ["HSE06 single point, with a search for lower states, in our DFT code (72 atoms): 283 s on 8 vCPUs (AMD EPYC).", "HSE06 relaxation, with a search for lower states, in our DFT code, 4 runs (72 atoms): 118 to 3,529 s each on 8 vCPUs (AMD EPYC, Intel Xeon).", "HSE06 band edges of the host in our DFT code (4 atoms): 7 s on 16 vCPUs (AMD EPYC).", "HSE06 relaxation of the host's own cell in our DFT code (4 atoms): 11 s on 8 vCPUs (AMD EPYC).", "DD-RSH-CAM single point, with a search for lower states, in our DFT code (72 atoms): 389 s on 8 vCPUs (AMD EPYC).", "DD-RSH-CAM relaxation, with a search for lower states, in our DFT code, 4 runs (72 atoms): 257 to 1,704 s each on 8 vCPUs (AMD EPYC, Intel Xeon).", "DD-RSH-CAM band edges of the host in our DFT code, 2 runs (4 atoms): 10 to 19 s each on 16 vCPUs (AMD EPYC, Intel Xeon).", "DD-RSH-CAM relaxation of the host's own cell in our DFT code (4 atoms): 12 s on 8 vCPUs (AMD EPYC).", "HSE06 single point of a reference in our DFT code, 2 runs (1 to 2 atoms): 24 to 49 s each on 8 vCPUs (AMD EPYC).", "r²SCAN single point, with a search for lower states, in our DFT code, 2 runs (72 atoms): 39 to 56 s each on 8 vCPUs (AMD EPYC).", "r²SCAN single point of a reference in our DFT code, 2 runs (1 to 2 atoms): 5 s each on 8 vCPUs (AMD EPYC)."]}